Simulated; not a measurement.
{"formula": "LaNi2Ga2", "space_group": "I4/mmm", "property": "plasma frequency and Fermi velocity", "method": {"name": "r²SCAN", "program": "The DFT code and BoltzTraP2 26.3.1", "known_error": "In our tests on 28 metals, its plasma frequencies missed the measured ones by 13% in the median and were mostly too high, most of all in the magnets Fe and FeSn, at 1.7 and 2.6 times the measured."}, "notes": ["BoltzTraP2 interpolated the bands from 525 irreducible k-points. The sums over the Fermi surface are at 300 K, without spin–orbit coupling. The plasma frequency is Drude's, unscreened. All electrons are taken to have one mean free path λ, which isn't calculated. Correlations that make electrons heavier are left out."], "caution": "The crystal's structure or ground state is in some doubt; see the notes after the results.", "structure": {"cell": {"a": 4.118, "c": 10.223}, "sites": [["La", "2a", 0, 0, 0], ["Ni", "4e", 0, 0, 0.3804], ["Ga", "4d", 0, 0.5, 0.25]], "relaxed_in": "r²SCAN", "starting_structure": "a calculated one from the Alexandria database"}, "values": {"plasma_frequency_eV": 5.2, "rms_fermi_velocity_1e5_m_per_s": 4.85, "resistivity_times_mean_free_path_1e-16_ohm_m2": 9.28, "lowest_plasma_frequency_eV": 3.54, "highest_plasma_frequency_eV": 5.86, "resistivity_times_mean_free_path_along_best_axis_1e-16_ohm_m2": 7.32, "resistivity_times_mean_free_path_along_worst_axis_1e-16_ohm_m2": 20.0}, "ground_state": {"method": "r²SCAN", "program": "dft", "energy_above_hull_meV_per_atom": 54, "magnetic_order": "none"}, "notes_on_the_results": {"notes": ["The plasma frequency is 5.86 eV in the ab plane and 3.54 along c, with a root mean square of 5.20. On their own k-mesh, these sums have 0.76 states per eV and atom at the Fermi level.", "The resistivity times λ is 7.32 × 10⁻¹⁶ Ω m² in the ab plane and 20.0 along c, with a harmonic mean of 9.28.", "The remaining notes are on the crystal's structure and ground state.", "Another structure of this formula, one built by analogy with a form of LaPd₂Ga₂, in space group P4/nmm, lies 44 meV per atom below the crystal."]}, "run_times": {"this_property": ["r²SCAN single point with band energies, 4 runs (5 atoms, 512 k-points): from 14 s (bands at 89 k-points) to 26 s (bands at 210 k-points) on 4 vCPUs (Intel Xeon), summing to 83 s.", "r²SCAN single point with band energies (5 atoms, 512 k-points, bands at 525 k-points): 6 s on 16 vCPUs (Intel Xeon).", "BoltzTraP2, band interpolation and Boltzmann transport, 3 runs (5 atoms, 5 bands): from 4 s (89 irreducible k-points) to 6 s (525 irreducible k-points) on 4 vCPUs (AMD EPYC), summing to 14 s.", "Together these used 8.1 vCPU-minutes."]}}